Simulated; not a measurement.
{"material": "amorphous SiO₂/largely crystalline HfO₂ with an oxide layer of 50% Nb and 50% Tb", "family": "dipole layers between amorphous silica and largely crystalline hafnia", "design": {"dopant": "Nb", "codopant": "Tb", "share": 50}, "added_cations_1e14_per_cm2": {"Nb": 3.63, "Tb": 3.63}, "method": "Learned potentials made this structure. NEP89 quenched the two films, and PET-MAD relaxed them, and then, with every mass set to 25 u, melted the middle of the stack at 5000 K, held it at 3200 K for 4.5 ps, cooled it to 1400 K in 9 ps and then to 100 K, and relaxed it. r²SCAN in our DFT code at 500 eV (PAW, Γ point, dipole correction) then relaxed it for up to 12 steps, towards 0.12 eV/Å. Atoms tagged 0 stayed where the potentials put them, and those tagged 2 moved as one body. The undoped stacks' and crystalline oxides' values were calculated beforehand in our DFT code, with the same PAW files. A threshold shift is the vacuum step of a blank, which is the same stack with a layer of HfO₂, less this stack's. The learned potential is poor for open 4f shells, so it melted Y in place of Tb, and only the DFT relaxation tells the two apart. There Tb is trivalent, with its 4f electrons held in the core, so their levels are left out of the gap.", "check_against_measurements": "This method missed its check: for six elements, differences between mean shifts were 0.32 V off, where 0.25 was allowed and predicting no change gives 0.44. That supports a large change's direction, and not its size. The other quantities are unchecked. No measured shift was compared for Nb. No measured shift was compared for Tb.", "limits": "There is no silicon channel, gate metal or fixed charge, and the layer was put at the interface by hand. The potentials have no explicit long-range electrostatics. PET-MAD's energies favour large dipoles more than r²SCAN's do, so it probably exaggerates differences between layers. The slab's free faces can set its gap. The melt's height is fixed by an assumed volume for each oxide, which the added thickness mostly repeats.", "note": "This is one small glass. Its step scatters from glass to glass by 0.6 to 1.2 V, depending on the layer, so only the mean of many is a prediction. A state's shares are as our DFT code divides it among the atoms, and another division would give other shares.", "caution": "Some of these results are doubtful; see the notes after them.", "zero_of_the_shifts": "The blank only adds HfO₂ to HfO₂, which should shift nothing, yet its vacuum step lies 0.26 ± 0.05 V from that of the stack with no layer, for an unknown cause. So the zero of these shifts is unsure by about that much, and those from the blank were mostly more negative than the measured ones. This layer's mean shift is negative from the blank and positive from the stack with no layer, so the calculation doesn't show which way it moves a threshold.", "threshold_shift_of_all_cells_V": {"mean": -0.138, "standard_error": 0.072, "cells": 128, "mean_from_the_stack_with_no_layer": 0.127}, "r2SCAN": {"vacuum_step_hafnia_less_silica_eV": -1.821, "slab_gap_eV": 3.642, "highest_filled_state_shares": {"O": 0.95, "Si": 0.01, "Hf": 0.02, "Tb": 0.0, "Nb": 0.01}, "lowest_empty_state_shares": {"O": 0.34, "Si": 0.0, "Hf": 0.19, "Tb": 0.0, "Nb": 0.46}, "threshold_shift_V": 0.404, "largest_force_left_eV_per_angstrom": 0.107, "dopants": {"Nb": {"effective_coordination_number": 4.14, "oxygen_bond_angstrom": 1.901, "share_of_its_oxygens_on_Si": 0.33, "share_of_its_oxygens_on_Hf": 0.44}, "Tb": {"effective_coordination_number": 5.51, "oxygen_bond_angstrom": 2.299, "share_of_its_oxygens_on_Si": 0.48, "share_of_its_oxygens_on_Hf": 0.43}}, "Si_O_Si_bridges": 42, "oxygens_on_one_Si": 12, "O_O_bonds": 0}, "structure_from_the_learned_potentials": {"cell_angstrom": [10.5, 10.5, 30.0], "elements": "O O O O O O Si O O O O O Si Si O O Si O O Si O O Si Si O O O Si O Si Si O O O O O Si O O O Si O O Si Si Si O Si Si Si Si Si O O Si Si O O O O O Si O O Si O O O O O O O Hf O Hf Hf O Hf Hf Hf O Hf O O O O O O O Hf Hf O Hf Hf O O O O Hf O O O Hf O O O O Hf O O O O O Hf O O O Hf Hf Hf O Hf O O O Hf Hf O O O O O O O O O O Hf Hf O O O Hf O O Tb Tb O O Nb O O O O O Nb O O O Nb O O Tb Nb Tb O O O", "tags": "110111010000111101000011111101010110011010100010111110011111100110000001211121212222122121212111212211212112111221112111122221221122122221211122111111111111111111111111", "positions_angstrom": [[7.137, 4.342, 11.522], [0.455, 5.892, 11.841], [5.738, 10.232, 6.524], [0.318, 6.131, 14.389], [6.852, 1.872, 12.002], [3.202, 10.198, 11.026], [6.43, 6.566, 7.752], [9.273, 2.823, 11.539], [1.25, 0.537, 7.637], [0.655, 1.933, 5.516], [3.642, 8.702, 6.962], [6.142, 5.999, 9.274], [5.192, 1.772, 12.039], [4.991, 6.567, 10.267], [10.05, 1.32, 9.302], [9.617, 9.476, 14.128], [0.728, 7.141, 8.153], [4.771, 1.641, 10.488], [9.621, 7.134, 5.606], [8.644, 1.46, 8.491], [10.139, 5.967, 7.91], [3.02, 0.403, 5.844], [10.1, 2.321, 12.825], [5.565, 8.483, 15.652], [6.012, 7.399, 11.229], [5.622, 9.573, 16.866], [0.231, 8.636, 11.902], [7.995, 2.744, 15.001], [0.461, 9.756, 5.411], [6.911, 5.01, 13.011], [0.999, 1.764, 8.674], [4.194, 5.368, 11.029], [2.16, 6.698, 7.501], [0.839, 7.344, 9.741], [4.38, 3.086, 12.554], [4.944, 6.432, 7.038], [1.363, 0.512, 6.02], [7.736, 2.461, 9.482], [8.497, 0.14, 17.009], [7.773, 0.113, 8.265], [3.528, 0.803, 9.88], [8.379, 9.39, 6.094], [0.48, 3.587, 13.304], [7.14, 9.61, 7.152], [4.124, 10.233, 6.901], [3.674, 7.267, 7.673], [0.221, 0.852, 12.516], [10.28, 2.947, 6.501], [0.965, 5.202, 13.244], [7.548, 7.594, 11.709], [10.461, 7.252, 11.093], [7.748, 2.895, 11.045], [5.615, 4.353, 20.571], [0.056, 8.493, 7.558], [9.87, 8.713, 6.105], [0.289, 9.779, 13.056], [7.685, 9.106, 12.145], [2.618, 5.035, 13.181], [8.975, 1.881, 13.973], [7.699, 6.465, 13.012], [6.945, 8.548, 14.84], [9.252, 5.818, 6.554], [8.962, 2.128, 7.039], [5.352, 5.29, 13.346], [4.058, 4.708, 12.521], [9.746, 4.379, 5.91], [3.961, 7.389, 9.268], [6.796, 8.162, 7.815], [7.65, 5.815, 6.96], [4.055, 0.388, 8.395], [0.745, 3.134, 7.817], [2.22, 1.793, 9.71], [5.25, 6.836, 23.059], [8.756, 6.64, 21.017], [3.428, 10.022, 16.874], [6.718, 9.117, 20.623], [5.25, 2.952, 24.532], [6.976, 2.667, 20.33], [3.5, 4.248, 24.162], [10.465, 2.794, 20.376], [1.75, 2.953, 24.534], [7.001, 9.499, 24.16], [0.0, 0.469, 22.774], [7.0, 2.998, 22.578], [1.465, 1.452, 20.91], [5.253, 8.204, 24.53], [5.25, 0.145, 24.584], [2.305, 0.861, 18.179], [3.498, 2.998, 22.577], [8.765, 9.216, 18.473], [3.5, 9.499, 24.16], [4.19, 9.06, 14.935], [6.998, 4.248, 24.162], [0.064, 6.149, 20.276], [7.109, 2.648, 18.344], [8.761, 1.77, 20.987], [3.5, 0.47, 22.77], [7.25, 7.852, 19.207], [8.748, 6.835, 23.06], [0.004, 8.249, 22.573], [0.123, 8.074, 19.421], [10.071, 2.893, 18.485], [0.0, 9.496, 24.161], [2.268, 9.585, 20.417], [3.501, 5.721, 22.773], [8.764, 9.422, 20.767], [5.248, 1.648, 20.958], [1.75, 6.834, 23.058], [6.835, 1.662, 15.364], [8.924, 2.979, 16.287], [1.611, 2.885, 16.641], [8.751, 8.204, 24.531], [8.75, 0.145, 24.589], [7.027, 5.889, 20.129], [1.266, 4.393, 20.562], [10.181, 5.606, 18.426], [0.001, 2.996, 22.58], [6.644, 0.905, 17.414], [0.241, 9.796, 20.702], [3.523, 0.79, 19.977], [3.7, 1.307, 15.894], [5.251, 1.585, 23.059], [3.501, 8.248, 22.575], [1.75, 5.394, 24.585], [5.25, 5.394, 24.586], [3.503, 4.349, 20.607], [1.75, 1.585, 23.061], [8.752, 2.954, 24.534], [3.331, 2.909, 19.376], [8.462, 4.237, 20.186], [8.746, 5.394, 24.588], [6.999, 5.721, 22.772], [1.881, 6.885, 20.982], [7.004, 8.249, 22.574], [1.75, 8.203, 24.529], [7.003, 0.473, 22.772], [1.751, 0.144, 24.587], [3.512, 7.967, 20.206], [10.499, 4.248, 24.164], [3.311, 8.207, 18.162], [5.394, 7.125, 20.937], [4.756, 9.614, 20.32], [8.752, 1.586, 23.063], [10.498, 5.721, 22.774], [7.526, 4.055, 14.167], [1.016, 7.685, 17.315], [7.523, 10.425, 13.739], [7.129, 0.018, 19.192], [4.32, 4.157, 17.038], [3.235, 2.491, 17.245], [1.54, 9.579, 16.478], [4.672, 0.959, 18.239], [8.669, 5.502, 16.271], [2.441, 6.138, 16.564], [7.084, 5.325, 18.27], [3.533, 9.5, 12.869], [9.439, 8.11, 16.922], [3.714, 7.862, 12.423], [5.053, 0.42, 12.943], [4.028, 5.984, 17.313], [5.277, 6.995, 16.283], [3.686, 5.869, 19.264], [8.966, 7.256, 14.961], [8.717, 4.447, 17.724], [0.088, 1.224, 17.107], [8.841, 7.164, 10.795], [10.262, 0.102, 18.974], [1.816, 9.726, 13.621]]}, "structure_after_r2SCAN": {"cell_angstrom": [10.5, 10.5, 30.0], "elements": "O O O O O O Si O O O O O Si Si O O Si O O Si O O Si Si O O O Si O Si Si O O O O O Si O O O Si O O Si Si Si O Si Si Si Si Si O O Si Si O O O O O Si O O Si O O O O O O O Hf O Hf Hf O Hf Hf Hf O Hf O O O O O O O Hf Hf O Hf Hf O O O O Hf O O O Hf O O O O Hf O O O O O Hf O O O Hf Hf Hf O Hf O O O Hf Hf O O O O O O O O O O Hf Hf O O O Hf O O Tb Tb O O Nb O O O O O Nb O O O Nb O O Tb Nb Tb O O O", "tags": "110111010000111101000011111101010110011010100010111110011111100110000001211121212222122121212111212211212112111221112111122221221122122221211122111111111111111111111111", "positions_angstrom": [[7.249, 4.564, 11.435], [0.531, 6.151, 11.861], [5.738, 10.232, 6.524], [0.449, 6.409, 14.385], [6.91, 2.11, 11.951], [3.312, 10.28, 11.022], [6.43, 6.566, 7.752], [9.361, 3.028, 11.452], [1.25, 0.537, 7.637], [0.655, 1.933, 5.516], [3.642, 8.702, 6.962], [6.142, 5.999, 9.274], [5.245, 1.968, 11.985], [5.048, 6.67, 10.251], [10.05, 1.309, 9.304], [9.705, 9.772, 13.959], [0.728, 7.141, 8.153], [4.785, 1.794, 10.446], [9.621, 7.134, 5.606], [8.644, 1.46, 8.491], [10.139, 5.967, 7.91], [3.02, 0.403, 5.844], [10.242, 2.58, 12.723], [5.739, 8.951, 15.593], [6.088, 7.606, 11.083], [5.84, 10.104, 16.735], [0.316, 8.899, 11.761], [8.224, 3.099, 14.909], [0.461, 9.756, 5.411], [7.047, 5.265, 12.914], [0.999, 1.764, 8.674], [4.27, 5.518, 11.073], [2.16, 6.698, 7.501], [0.91, 7.424, 9.71], [4.431, 3.256, 12.541], [4.944, 6.432, 7.038], [1.363, 0.512, 6.02], [7.78, 2.538, 9.447], [8.718, 0.617, 16.879], [7.773, 0.113, 8.265], [3.574, 0.882, 9.864], [8.379, 9.39, 6.094], [0.593, 3.852, 13.22], [7.14, 9.61, 7.152], [4.124, 10.233, 6.901], [3.674, 7.267, 7.673], [0.393, 1.124, 12.411], [10.28, 2.947, 6.501], [1.082, 5.465, 13.246], [7.606, 7.854, 11.598], [10.53, 7.466, 11.052], [7.828, 3.096, 10.972], [5.863, 4.91, 20.491], [0.056, 8.493, 7.558], [9.87, 8.713, 6.105], [0.41, 10.038, 12.92], [7.728, 9.382, 11.979], [2.73, 5.259, 13.222], [9.158, 2.157, 13.908], [7.746, 6.761, 12.914], [7.07, 8.948, 14.71], [9.252, 5.818, 6.554], [8.962, 2.128, 7.039], [5.493, 5.431, 13.338], [4.156, 4.882, 12.56], [9.746, 4.379, 5.91], [3.961, 7.389, 9.268], [6.796, 8.162, 7.815], [7.65, 5.815, 6.96], [4.055, 0.388, 8.395], [0.745, 3.134, 7.817], [2.23, 1.816, 9.698], [5.506, 7.425, 22.941], [9.016, 7.177, 20.903], [3.63, 10.563, 16.784], [6.961, 9.651, 20.493], [5.506, 3.541, 24.414], [7.228, 3.222, 20.226], [3.756, 4.837, 24.044], [10.71, 3.395, 20.261], [2.006, 3.542, 24.417], [7.257, 10.088, 24.042], [0.256, 1.058, 22.656], [7.256, 3.587, 22.46], [1.692, 2.032, 20.79], [5.509, 8.793, 24.412], [5.506, 0.733, 24.466], [2.544, 1.42, 18.083], [3.754, 3.586, 22.46], [9.01, 9.713, 18.333], [3.756, 10.088, 24.042], [4.313, 9.458, 14.926], [7.254, 4.837, 24.044], [0.311, 6.734, 20.136], [7.379, 3.158, 18.237], [9.02, 2.321, 20.874], [3.756, 1.059, 22.653], [7.498, 8.37, 19.094], [9.004, 7.423, 22.942], [0.26, 8.838, 22.456], [0.374, 8.62, 19.265], [10.321, 3.401, 18.375], [0.256, 10.085, 24.043], [2.502, 10.156, 20.298], [3.757, 6.31, 22.655], [9.015, 9.944, 20.642], [5.504, 2.217, 20.844], [2.006, 7.423, 22.94], [7.007, 2.093, 15.271], [9.153, 3.39, 16.181], [1.844, 3.449, 16.522], [9.007, 8.792, 24.413], [9.006, 0.734, 24.471], [7.271, 6.441, 20.025], [1.518, 4.978, 20.439], [10.354, 6.103, 18.337], [0.257, 3.585, 22.462], [6.872, 1.403, 17.296], [0.475, 10.387, 20.573], [3.771, 1.348, 19.864], [3.912, 1.825, 15.783], [5.507, 2.174, 22.942], [3.757, 8.836, 22.458], [2.006, 5.983, 24.468], [5.506, 5.983, 24.469], [3.764, 4.892, 20.498], [2.006, 2.173, 22.944], [9.008, 3.543, 24.417], [3.585, 3.465, 19.263], [8.709, 4.762, 20.075], [9.002, 5.983, 24.47], [7.255, 6.309, 22.655], [2.128, 7.478, 20.868], [7.26, 8.838, 22.457], [2.006, 8.792, 24.411], [7.259, 1.061, 22.654], [2.007, 0.733, 24.47], [3.746, 8.542, 20.085], [10.755, 4.837, 24.046], [3.524, 8.767, 18.049], [5.649, 7.703, 20.821], [5.0, 10.181, 20.205], [9.008, 2.175, 22.945], [10.754, 6.31, 22.656], [7.806, 4.396, 14.042], [1.242, 8.218, 17.143], [7.638, 10.762, 13.569], [7.37, 0.513, 19.057], [4.565, 4.672, 16.945], [3.458, 3.033, 17.12], [1.721, 10.18, 16.382], [4.914, 1.495, 18.131], [8.78, 5.897, 16.196], [2.676, 6.646, 16.472], [7.271, 5.795, 18.216], [3.655, 9.679, 12.872], [9.629, 8.555, 16.782], [3.927, 8.021, 12.558], [5.158, 0.626, 12.898], [4.255, 6.482, 17.234], [5.532, 7.478, 16.257], [3.93, 6.427, 19.179], [9.096, 7.612, 14.857], [8.906, 4.881, 17.659], [0.322, 1.732, 16.96], [8.917, 7.386, 10.727], [10.494, 0.617, 18.831], [1.899, 9.888, 13.546]]}, "notes_on_the_results": {"known_limit": "Where our DFT code holds a lanthanide's 4f shell in the core, it uses pslibrary's PAW files with an added f projector. That projector was set by agreement with VASP, so a repeat in VASP isn't wholly independent. "}, "run_times": ["melt and quench of 2 cells with the learned potential PET-MAD, 64 runs (168 atoms): 2,110 to 5,756 s each on 4 vCPUs (AMD EPYC, Intel Xeon).", "r²SCAN relaxation in our DFT code, 128 runs (168 atoms): 141 to 1,227 s each on 16 vCPUs (AMD EPYC, Intel Xeon).", "HSE06 single point in our DFT code, 4 runs (168 atoms): 643 to 1,823 s each on 16 vCPUs (AMD EPYC, Intel Xeon)."]}